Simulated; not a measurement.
{"formula": "NiAlON", "space_group": "P4/nmm", "property": "electric field gradients and quadrupole couplings", "method": {"name": "r²SCAN", "program": "our DFT code", "known_error": "In our tests on 74 crystals, 83 quadrupole couplings of various elements lay typically 10% from the measured ones, and within 25% four times in five, though small ones can be far off."}, "notes": ["The gradients are for atoms at rest. Vzz is the tensor's principal value of largest size. A coupling is the size of eQVzz/h, for the isotope's tabulated quadrupole moment Q (Stone, IAEA, INDC(NDS)-0833, 2021).", "The gradient at Ni is less sure than the known error says. In our repeats of gradients over 0.3 × 10²¹ V/m² that passed our other checks, our DFT code's and VASP's sizes differed by over a quarter at 17 of 48 sites of Ni and 12 of 44 of Ir, against 4% of all others."], "caution": "Some of these results are doubtful; see the notes after them.", "structure": {"origin_choice": 2, "cell": {"a": 3.656, "c": 6.091}, "sites": [["Ni", "2a", 0.75, 0.25, 0], ["Al", "2c", 0.25, 0.25, 0.3844], ["O", "2b", 0.75, 0.25, 0.5], ["N", "2c", 0.25, 0.25, 0.083]], "relaxed_in": "r²SCAN", "starting_structure": "a calculated one from the Open Quantum Materials Database"}, "values": {"sites": {"Ni": {"Vzz_1e21_V_per_m2": -5.21, "asymmetry": 0.0, "isotope": "61Ni", "quadrupole_coupling_size_MHz": 20.4, "highest_NQR_line_MHz": 10.2}, "Al": {"Vzz_1e21_V_per_m2": -2.61, "asymmetry": 0.0, "Vzz_axis": "along c (towards a neighbouring N)", "isotope": "27Al", "quadrupole_coupling_size_MHz": 9.24, "highest_NQR_line_MHz": 2.77}, "O": {"Vzz_1e21_V_per_m2": -3.3, "asymmetry": 0.0, "isotope": "17O", "quadrupole_coupling_size_MHz": 2.04, "highest_NQR_line_MHz": 0.613}, "N": {"Vzz_1e21_V_per_m2": -0.58, "asymmetry": 0.0, "isotope": "14N", "quadrupole_coupling_size_MHz": 0.287, "highest_NQR_line_MHz": 0.215}}}, "ground_state": {"method": "r²SCAN", "program": "our DFT code", "energy_above_hull_meV_per_atom": 332, "magnetic_order": "none"}, "notes_on_the_results": {"notes": ["By Löwdin's projections, Al's p orbital along the axis of Vzz holds 0.45 electrons, and the two across it 0.42 each on average. These counts move charge from anions to cations, so they compare only between sites with like neighbours, and to about 0.03 electron. In our tests an imbalance of under 0.2 electron followed the gradient poorly.", "At Ni, O and N, a coarser mesh of k-points may change the gradient by up to a quarter, or by 0.04 × 10²¹ V/m² where it is small.", "The remaining notes are on the crystal's structure and ground state.", "The ground state's bands, in r²SCAN, touch or overlap only slightly, and that functional can close a real gap."]}, "run_times": {"this_property": ["Our DFT code, r²SCAN single point with electric field gradients (8 atoms, 4,608 k-points): 9 s on 16 vCPUs (AMD EPYC).", "Our DFT code, r²SCAN single point with electric field gradients (8 atoms, 2,268 k-points): 15 s on 4 vCPUs (AMD EPYC).", "Our DFT code, r²SCAN single point (8 atoms, 1,024 k-points): 12 s on 4 vCPUs (AMD EPYC).", "Together these used 4.2 vCPU-minutes."]}}